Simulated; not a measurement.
{"formula": "Zr4InAlN2", "space_group": "P-6m2", "property": "optical response and colour of a metal", "method": {"name": "r²SCAN", "program": "dft", "known_error": "In our tests on 21 metals, its reflectance near 633 nm missed the measured one by 4 percentage points in the median, but by 19 to 28 in copper, TiN and AuAl₂, and in an earlier test by 38 in VN."}, "notes": ["The spectrum is that of independent particles, without local fields or spin–orbit coupling. The free electrons' damping isn't calculated, but taken as 0.1 eV. The transitions between bands are smeared by 0.1 eV, and their lifetimes, which would smooth peaks and dips, are left out.", "A reflectance is a flat surface's at normal incidence, and the colour is that of its mirror reflection in daylight. They and ε are means over polarisations. The film is free-standing and has that mean ε, and the sunlight is AM1.5G. The sphere is far smaller than the wavelength, and a value for a range is a mean over photon energy. The dip is the lowest clear local minimum from 390 to 750 nm, and its place is only rough.", "The lowest plasmon is taken as the first energy at which ε₁ rises through zero with an ε₂ under 2, or under 5 if that zero is sharp. The strongest peak of energy loss can lie far higher. Over 8 eV ε₁ often grazes zero, so the plasmon can be many eV wide, and another zero could have counted. Its energy hasn't been tested against measurement."], "structure": {"cell": {"a": 3.27, "c": 14.639}, "sites": [["Zr", "2g", 0, 0, 0.3424], ["Zr", "2h", "1/3", "2/3", 0.1698], ["In", "1a", 0, 0, 0], ["Al", "1d", "1/3", "2/3", 0.5], ["N", "2i", "2/3", "1/3", 0.2553]], "relaxed_in": "r²SCAN", "starting_structure": "a calculated one from the Open Quantum Materials Database"}, "values": {"unscreened_plasma_energy_of_free_electrons_eV": 3.62, "least_unscreened_plasma_energy_over_polarisations_eV": 2.62, "polarisation_of_plasmon_and_onset": "across c", "lowest_plasmon_eV": 14.64, "interband_onset_eV": null, "reflectance_percent": {"450 nm": 56, "550 nm": 54, "633 nm": 50, "650 nm": 50}, "permittivity_at_633_nm": {"ε1": 6.0, "ε2": 20}, "dip_in_reflectance": {"wavelength_nm": 650, "reflectance_percent": 50}, "interband_ε2": {"0.5 eV": 26, "0.75 eV": 23, "1 eV": 29, "1.25 eV": 25, "1.5 eV": 23, "2 eV": 20, "3 eV": 12, "5 eV": 8.2}, "colour_CIELAB": {"L*": 78, "a*": -2, "b*": -2, "C*": 3}, "sunlight_absorbed_by_an_opaque_piece_percent": 46, "daylight_through_a_10_nm_film_percent": 20, "width_of_hyperbolic_range_eV": 0.0, "absorption_of_a_small_sphere_in_water_um2_per_um3": {"400 to 700 nm": 14, "700 to 1350 nm": 5.3}, "mean_interband_ε2_from_800_to_2500_nm": 25}, "ground_state": {"method": "r²SCAN", "program": "dft", "energy_above_hull_meV_per_atom": 31, "magnetic_order": "none"}, "notes_on_the_results": {"notes": ["The free electrons' plasma energy is 3.62 eV (4.0 across c and 2.6 along c). The plasmon is given for light polarised across c, where the crystal conducts best. That polarisation's ε₁ first rises through zero at 0.72 eV, but with an ε₂ of 23 that is too damped to count as a plasmon. The lowest zero that is sharp, or has little loss, is the plasmon at 14.64 eV.", "Up to 8 eV, the mean ε₂ of the transitions between bands has a local peak of 29 at 1.0 eV. For light polarised across c, the ε₂ of the transitions between bands is already over 1 at 0.3 eV, the lowest energy that is looked at, so no onset is given. A clear window, in which it stays under 1 just above the plasmon, is looked for only where the plasmon lies under 5 eV.", "The absorption of a small sphere of it in water has no strong, clear peak between 0.5 and 5 eV, but rises to 49 μm² per μm³ by 5 eV. The sphere's plasmon needs ε₁ near −3.5 and a small ε₂.", "From 5.89 eV to 6.49 eV, ε₁ is negative for one polarisation and positive for another, and that is the widest of several such stretches. But to count as hyperbolic it has to be larger in size than ε₂ in both, and no such range is 0.05 eV wide. Within that stretch it comes nearest at 6.10 eV, where ε is −0.67 + 8.2i across c and 0.72 + 8.9i along c."]}, "run_times": {"this_property": ["r²SCAN single point with independent-particle optics (8 atoms, 507 k-points, 100 bands, k·p interpolation between the k-points): 58 s on 4 vCPUs (AMD EPYC)."]}}